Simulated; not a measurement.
{"formula": "Ti5Ge3", "space_group": "P6_3/mcm", "property": "relaxed structure and ground state", "method": {"name": "RPBE", "program": "dft", "in_general": "The crystal is relaxed with density functional theory in a plane-wave PAW code, using RPBE, a GGA functional, with spin. DFT starts from a learned potential's guess (PET-MAD or PET-OMat) where that lies near the starting structure, and from the starting structure too where the guess goes far. A few collinear magnetic orders are tried wherever a moment survives, and the relaxation keeps the starting symmetry unless such an order lowers it. All this is at 0 K, for perfectly ordered crystals, without zero-point energy, spin–orbit coupling, a Hubbard U or long-range dispersion forces."}, "structure": {"cell": {"a": 7.641, "c": 5.262}, "sites": [["Ti", "4d", "1/3", "2/3", 0], ["Ti", "6g", 0.2506, 0, 0.25], ["Ge", "6g", 0.6106, 0, 0.25]], "relaxed_in": "RPBE", "starting_structure": "a measured one from the Crystallography Open Database", "before_relaxation": {"space_group": "P6_3/mcm", "cell": {"a": 7.537, "c": 5.223}, "sites": [["Ti", "4d", "1/3", "2/3", 0], ["Ti", "6g", 0.23, 0, 0.25], ["Ge", "6g", 0.6, 0, 0.25]]}}, "values": {"volume_Å3_per_atom": 16.63, "density_g_per_cm3": 5.71, "formation_energy_eV_per_atom": -0.667, "band_gap_eV": 0.0, "magnetic_order": "none"}, "measured": ["Measured at an unlisted temperature: a = 7.537 Å and c = 5.223 Å (Journal of Metals 3, 772, 1951; COD 1539020). The relaxed volume is 3.5% larger. In the measured cell, the relaxed fractional coordinates put every atom within 0.16 Å of its measured place."], "notes_on_the_results": {"notes": ["Relaxed Ti₅Ge₃: space group P6_3/mcm, 16 atoms in the primitive cell, 16.63 Å³ per atom, 5.71 g/cm³", "Neighbours: Ti1 has 8 Ti (2 at 2.63 and 6 at 3.20 Å) and 6 Ge at 2.70 Å. Ti2 has 5 Ge (2 at 2.61, 1 at 2.75 and 2 at 2.84 Å) and 10 Ti (4 at 3.20, 4 at 3.25 and 2 at 3.32 Å). Ge has 9 Ti at 2.61 to 2.84 Å and 2 Ge at 3.13 Å.", "Formation energy: −0.667 eV per atom, from hcp Ti (space group P6_3/mmc) and Ge (space group Fd-3m).", "Magnetism: no moments. No lower state came from starting with parallel or opposed spins.", "Band gap (RPBE): none, so it is a metal. The density of states at the Fermi level, averaged over about 0.1 eV, is 0.65 per eV per atom."]}, "run_times": {"this_calculation": ["RPBE single point, 10 runs (16 atoms): from 6 s (175 k-points, light settings) to 29 s (175 k-points, spin-polarised, light settings) on 4 vCPUs (AMD EPYC), summing to 2.5 min.", "RPBE single point (16 atoms, 175 k-points, spin-polarised, light settings): 29 s on 16 vCPUs (AMD EPYC).", "RPBE relaxation (16 atoms, 175 k-points, 6 steps): 28 s on 4 vCPUs (AMD EPYC).", "RPBE single point with band energies (16 atoms, 200 k-points, bands at 104 k-points): 22 s on 16 vCPUs (Intel Xeon).", "Together these used 26 vCPU-minutes."]}}